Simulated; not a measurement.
{"fragment": "O", "formula": "O", "covered_by": "Al(CH3)*, 6 in the cell, or 5.9 a nm²", "face": "RhAl(110)", "about": "Part of a network of reactions for the thermal atomic layer deposition of RhAl on itself. The slab was cut from the crystal at rev-vdW-DF2's lattice (a = 2.990 Å), and is 6.4 Å thick, with its lowest 50% of atoms held and Al and Rh outermost. In rev-vdW-DF2 it had the lowest surface energy of 8 endings of 5 low-index faces that aren't polar, each in its smallest cell, at chemical potentials midway between those of the film's equilibria with its two neighbouring solids. In rev-vdW-DF2's tests of this slab with Cl, CO and an adatom, a finer k-mesh than the energies' moved an energy of adsorption by up to 0.04 eV (2.3%), a wider cell (where the site was the same) by 0.009 eV (0.5%), and more held layers by 0.06 eV (3.7%), where the percentages are of those energies' mean size.", "method": "Plane-wave PAW DFT in our DFT code. rev-vdW-DF2 made the structures and vibrations, from starts that learned potentials proposed, and r²SCAN+rVV10, optB88-vdW and RPBE are single points on those structures. optB88-vdW is close kin to rev-vdW-DF2, so their agreement shows little. RPBE has no dispersion, so it binds large fragments too weakly, to the slab and to each other. A star marks what is adsorbed. Energies are electronic, with no zero-point energy unless they say so. PET-MAD ran with D3 dispersion. The slab is Al32Rh32, with its lowest 32 atoms held, in a cell of 1.01 nm² by 25 Å, with a dipole correction. Its k-mesh is 2×2 shifted for structures and 3×3 for energies, which are extrapolated from a Gaussian smearing of 0.2 eV. Each energy had a search for lower electronic states. rev-vdW-DF2's also tested for a magnet, and the other methods have spin only where it found one. In a bond or a structure the slab's atoms are marked (s) and the layer's (l), and z is from the slab's highest atom under the layer alone. Atoms count as bonded within 1.22 times the sum of their covalent radii plus 0.1 Å, and hollows of different stacking aren't told apart. Wavenumbers are with the slab held still, so by the reduced mass the stretch of a bond to one of its atoms is too low, by up to about half where that atom is much the lighter. The layer is held still too, so the stretch of a heavy atom's bond to one of its light atoms can be several times too low. The layer's copies are spectators, and whatever the equation names is added to them. Every structure has that same count, which stay whole on the slab but are arranged anew, and its energy is taken against the layer alone, as its own search arranged it, which needn't be the lowest way. What is added can squeeze the spectators into the rest of a small cell, which can cost more than on a wide face at this coverage. Only a metal atom that is added, bare or in a complex, may bond to spectators, and not if one of its ligands is their like. Any other bond to one counts as another species, and so as another step. Whether such a layer would form, or last at a process's temperature, isn't tested here.", "the_layer_alone_in_rev-vdW-DF2": {"copies_by_their_bonds": {"Al to 2 Al and 2 Rh": 6}}, "known_errors": ["Against 9 binding energies of H, O and small molecules on Ru, Rh and Ir, derived from measurements, the mean absolute error was 0.33 eV (29% of the mean size) in rev-vdW-DF2, 0.49 (43%) in r²SCAN+rVV10, 0.33 (29%) in optB88-vdW and 0.29 (25%) in RPBE. In rev-vdW-DF2, all of them were too strong. RPBE's error is mostly that of NH₃ and two alkanes, which it binds too weakly or not at all. In rev-vdW-DF2, 7 differences between them of over 0.2 eV (0.61 on average) were 25% off, and 100% had the right sign. So rev-vdW-DF2 missed our pass mark (0.2 eV and 25%, with differences under 50% off and 85% right in sign). Trends between faces are barely tested. No measured case had a halogen, a precursor or a large ligand, or was on Mo or a compound.", "That check is of clean faces. Among spectators only two values were checked, water's binding among O on Ru and CO's barrier to burning among O on Rh (with 0.44 of a layer, against the measured 0.5), and the mean absolute error was 0.18 eV (20% of the mean size) in rev-vdW-DF2, 0.33 (37%) in r²SCAN+rVV10, 0.18 (21%) in optB88-vdW and 0.27 (30%) in RPBE. These are too few for a pass.", "A lower arrangement may exist. A fragment that is no step's reactant has seldom had such a start.", "Of 161 random states and tops on covered faces, a search twice as long from another seed found one lower by over 0.1 eV for 29 (18%), by 1.12 eV at most, and only a higher one for 25. It found one for 1 of the 2 that had none.", "In 14 random cases with no spin in the narrower cells, VASP's r²SCAN+rVV10 gave the saddles' heights over their two ends within 0.008 eV of this program's on average (1.0% of their mean size), and 0.04 eV at worst."], "search": "The learned potential PET-MAD relaxed 64 starts, and then 32 changes to the lowest. Some were set aside, as it bonded to a spectator (54 starts). Another learned potential relaxed the lowest again. DFT relaxed 2 of the proposed structures.", "reaction": "H2O(g) → O* + H2(g)", "its_energy_eV": {"covered": {"rev-vdW-DF2": 0.65, "r²SCAN+rVV10": 0.71, "optB88-vdW": 0.5, "RPBE": 1.15, "range": "0.65 eV, 86% of their mean size (0.21 eV without RPBE)", "signs": "agree"}, "clean": {"rev-vdW-DF2": -0.56, "r²SCAN+rVV10": -0.59, "optB88-vdW": -0.73, "RPBE": -0.13}}, "rise_from_the_clean_face_eV": {"rev-vdW-DF2": 1.21, "r²SCAN+rVV10": 1.3, "optB88-vdW": 1.23, "RPBE": 1.28, "range": "0.09 eV, 7% of their mean size (0.09 eV without RPBE)", "signs": "agree"}, "in_rev-vdW-DF2": {"bonded": "O to 1 Al and 2 Rh", "bonded_on_the_clean_face": "O to 2 Al and 1 Rh", "bonds_to_the_slab_Å": {"O1–Al(s)": [1.75], "O1–Rh(s)": [2.25, 2.25]}, "bader_charge_e": -1.28, "work_function_eV": {"the_layer_alone": 3.98, "with_it": 3.99}, "wavenumbers_cm-1": "229 293 571", "to_the_nearest_spectators_Å": ["O1–Al(l) 3.10", "O1–Al(l) 3.10", "O1–Al(l) 4.29"], "structure_Å": "O1 0.00 0.00 1.16; Al(s) -1.11 0.79 0.06; Rh(s) 1.72 0.64 -0.16; Rh(s) -0.03 -1.83 -0.16; Al(l) -0.86 -2.90 1.83; Al(l) 2.44 1.78 1.83; Al(l) -1.00 4.11 1.83"}, "doubts": ["Some of these results are doubtful; see the notes after them."], "notes_on_the_results": {"doubts": ["In rev-vdW-DF2 1 of 2 starts of O* didn't stay as they were. The lowest of those bonded to a spectator, or changed or pushed off one, 0.80 eV below the given state, which may be short-lived."]}, "run_times": ["a search for a fragment's layers with the learned potential PET-MAD (124 atoms): 4,062 s on 16 vCPUs (AMD EPYC).", "anneals by molecular dynamics, and relaxations with a learned potential, and not DFT (94 atoms): 53 s on one shared H100.", "relaxations with a learned potential, and not DFT, 2 runs (94 to 95 atoms): 1 to 2 s each on one shared H100.", "rev-vdW-DF2 relaxation of a slab in our DFT code, 7 runs (94 to 95 atoms): 64 to 203 s each on 16 vCPUs (AMD EPYC, Intel Xeon).", "rev-vdW-DF2 single point on a slab in our DFT code, with a search for lower electronic states, 3 runs (94 to 95 atoms): 23 to 240 s each on 16 vCPUs (AMD EPYC).", "a search for a fragment's poses with the learned potential PET-MAD (65 atoms): 34 s on 16 vCPUs (AMD EPYC).", "a search for a fragment's poses among spectators with the learned potential PET-MAD (95 atoms): 348 s on 16 vCPUs (AMD EPYC).", "r²SCAN+rVV10 single point on a slab in our DFT code, with a search for lower electronic states, 2 runs (94 to 95 atoms): 149 to 201 s each on 16 vCPUs (AMD EPYC).", "optB88-vdW single point on a slab in our DFT code, with a search for lower electronic states, 2 runs (94 to 95 atoms): 48 to 88 s each on 16 vCPUs (AMD EPYC, Intel Xeon).", "RPBE single point on a slab in our DFT code, with a search for lower electronic states, 2 runs (94 to 95 atoms): 43 to 44 s each on 16 vCPUs (AMD EPYC, Intel Xeon).", "rev-vdW-DF2 force constants of an adsorbate by finite differences in our DFT code (95 atoms): 97 s on 16 vCPUs (Intel Xeon)."]}